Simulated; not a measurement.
{"formula": "Sr2MnWO6", "space_group": "C2/m", "property": "altermagnetism and spin splitting", "method": {"name": "r²SCAN+U (U = 1.7 eV on Mn and 3 eV on W)", "program": "dft", "known_error": "Its classing of a given order agreed with a second analysis for all 137 antiferromagnets in our tests, so it is as sure as the calculated order and structure."}, "notes": ["The values leave out spin–orbit coupling.", "The remaining notes are on the crystal's structure and ground state.", "In our tests on oxides of divalent Mn or Ni, the gap in r²SCAN with a U was mostly too narrow, by up to 1.8 eV.", "r²SCAN+U can choose the wrong magnetic order, or give one to a crystal that really has none."], "structure": {"cell": {"a": 9.806, "b": 5.662, "c": 5.727, "beta": 125.37}, "sites": [["Sr", "4i", 0.2498, 0, 0.7434], ["Mn", "2a", 0, 0, 0], ["W", "2d", 0, 0.5, 0.5], ["O", "4i", 0.2655, 0, 0.1947], ["O", "8j", 0.0382, 0.2618, 0.3047]], "relaxed_in": "r²SCAN+U (U = 1.7 eV on Mn and 3 eV on W)", "starting_structure": "a calculated one from the Alexandria database"}, "values": {"is_altermagnet": false, "largest_spin_moment_within_a_sphere_μB": 4.2}, "measured": ["Measured on Sr2MnWO6 (P21/c): ordered moment 4.54 μB (for Mn, 2.4 K, neutron powder diffraction)."], "ground_state": {"method": "r²SCAN+U", "program": "dft", "energy_above_hull_meV_per_atom": 0, "magnetic_order": "antiferromagnetic"}, "notes_on_the_results": {"notes": ["In the calculated order, spins are opposed in 2/3 of the Mn–Mn pairs at 5.66 Å and in half at 5.69 Å. The real crystal's pattern can be another.", "It isn't an altermagnet, since a translation takes one spin's atoms to the other's, which makes the two spins' bands the same at every k-point. None of the orders that were searched is one."]}}